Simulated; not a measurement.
{"formula": "Cu3POSe3", "space_group": "Cm", "property": "surface energy and band edges", "of": {"face": "(0 1 0)", "termination": "Se, with Cu at 0.14 Å beneath it as cut"}, "method": {"name": "r²SCAN on a slab", "program": "dft"}, "notes": ["The cut breaks 14.8 Cu–Se (2.32 to 2.44 Å) bonds per nm², for the two new faces together.", "The slab is bare and stoichiometric. A learned potential (PET-OMat) chose its cut and starting positions, from which r²SCAN relaxed it, with its middle held.", "The remaining notes are on the crystal's structure and ground state.", "r²SCAN binds monovalent Cu in oxides too weakly against divalent Cu and the metal, by about 0.1 eV for each Cu atom in our test against measurement. So it makes Cu₂O unstable against CuO and Cu, though the real one is stable.", "r²SCAN puts Cu's and Ag's filled d levels too high, so such a compound's gap is typically 0.6 to 1.1 eV too narrow, and can close."], "caution": "Some of these results are doubtful; see the notes after them.", "structure": {"cell": {"a": 8.215, "b": 7.454, "c": 6.353, "beta": 129.07}, "sites": [["Cu", "2a", 0, 0, 0], ["Cu", "4b", 0.1694, 0.282, 0.5932], ["P", "2a", 0.6441, 0, 0.1264], ["O", "2a", 0.5835, 0, 0.31], ["Se", "2a", 0.9981, 0, 0.364], ["Se", "4b", 0.0346, 0.264, 0.8372]], "relaxed_in": "r²SCAN", "starting_structure": "a calculated one from the Open Quantum Materials Database", "slab": {"atoms": 40, "thickness_A": 18.6, "surface_cell": {"a": 6.35, "b": 6.49, "gamma": 100.4}}}, "values": {"surface_energy_J_per_m2": null, "ionisation_energy_eV": null, "electron_affinity_eV": null}, "ground_state": {"method": "r²SCAN", "program": "dft", "energy_above_hull_meV_per_atom": 122, "magnetic_order": "none"}, "notes_on_the_results": {"notes": ["More than 3.5 Å below the face, neighbouring atoms move 1.1 Å against each other as the slab relaxes, so it may no longer be a piece of this crystal. So its figures are unreliable, and none is given as a value."], "on_the_method": {"known_error": "None applies, since it gives no value."}}, "run_times": {"this_property": ["The learned potential PET-OMat, first guess at the structure, which DFT may not use (8 atoms): 9 s on 4 vCPUs (AMD EPYC).", "The learned potential PET-OMat, screening and relaxations of candidate slabs, 4 runs (at most 128 atoms): from 59 s (1 face) to 5.1 min (12 faces) on 16 vCPUs, summing to 8.7 min.", "r²SCAN single point, 21 runs: from 18 s (16 atoms, 105 k-points) to 6.0 min (80 atoms, 54 k-points, cell with vacuum) on 16 vCPUs, summing to 37 min.", "r²SCAN single point, 8 runs: from 23 s (8 atoms, 252 k-points) to 5.9 min (8 atoms, 1,260 k-points) on 4 vCPUs, summing to 15 min.", "r²SCAN relaxation in a fixed cell (24 atoms, 16 k-points, cell with vacuum, 6 steps): 65 s on 4 vCPUs (AMD EPYC 9R45).", "r²SCAN relaxation in a fixed cell, 9 runs (cell with vacuum): from 28 s (24 atoms, 16 k-points, 6 steps) to 5.7 min (80 atoms, 24 k-points, 7 steps) on 16 vCPUs, summing to 17 min.", "r²SCAN single point with band energies, 2 runs (40 atoms, cell with vacuum): 76 s (25 k-points, bands at 20 k-points) and 2.2 min (36 k-points, bands at 38 k-points) on 16 vCPUs (AMD EPYC).", "r²SCAN single point with band energies, 2 runs (8 atoms, bands at 1 k-point): 16 s (5×5×5 k-mesh) and 18 s (128 k-points) on 4 vCPUs (AMD EPYC).", "HSE06 single point with band energies (8 atoms, 5×5×5 k-mesh, bands at 2 k-points): 39 s on 16 vCPUs (AMD EPYC).", "HSE06 single point, 3 runs (cell with vacuum): from 56 s (24 atoms, 9 k-points) to 8.6 min (48 atoms, 12 k-points) on 16 vCPUs (AMD EPYC), summing to 12 min.", "Together these used 22 vCPU-hours.", "These runs were for 6 cuts of its faces together."]}}